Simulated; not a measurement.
{"formula": "Tl2RuW3O12", "space_group": "C2/m", "property": "magnetic ground state among collinear orders", "method": {"name": "r²SCAN", "program": "dft", "known_error": "On insulators without a U in our tests, it told rightly whether a magnet has a net moment or is an antiferromagnet in 124 of 135, missed measured ordered moments by 0.4 μB on average, and gave an order to 9 of 22 that really have none. Its competing phases and elements may have used any of our builds. Put on one zero, their energies agreed within 0.13 meV per atom in nine of ten, but about one magnetic run in fifty ended in another state."}, "notes": ["The moments are spins alone, and a site's is that within a sphere whose radius is about 0.4 of its atom's shortest bond. That holds only a third to three quarters of a 4d or 5d ion's spin.", "A label such as O1 counts that element's sites, in the structure's order.", "The values with spin–orbit coupling rest on a further run, with no atom moved and the spins started along c. All the others leave it out.", "The magnetic orders were compared without spin–orbit coupling, which is strong on Ru, and can change which is lowest."], "caution": "Some of these results are doubtful; see the notes after them.", "structure": {"cell": {"a": 12.51, "b": 7.258, "c": 7.243, "beta": 124.84}, "sites": [["Tl", "4i", 0.3416, 0, 0.6331], ["Ru", "2a", 0, 0, 0], ["W", "2c", 0, 0, 0.5], ["W", "4e", 0.25, 0.25, 0], ["O", "4i", 0.0628, 0, 0.32], ["O", "4i", 0.3111, 0, 0.0559], ["O", "8j", 0.1281, 0.1836, 0.6898], ["O", "8j", 0.1284, 0.1877, 0.0632]], "relaxed_in": "r²SCAN", "starting_structure": "a calculated one from the Alexandria database"}, "values": {"magnetic_order": "antiferromagnetic", "kind_of_order_is_decided_in_this_method": true, "net_moment_μB_per_formula_unit": 0.0, "site_moments_μB": {"Ru": [1.1, -1.1], "O1": [0.03, -0.03], "O4": [0.07, -0.07]}, "with_spin_orbit": {"sizes_of_spin_moments_μB": {"Ru": 1.1}}, "without_it_on_the_same_k_points": {"sizes_of_spin_moments_μB": {"Ru": 1.1}}, "list_of_orders_from_another_structure_or_filling": [{"order": "the ground state's order (spins opposed in 1/3 of the Ru–Ru pairs at 7.24 Å, none at 7.26 Å and all at 7.28 Å)", "energy_meV_per_magnetic_atom": -1.7}, {"order": "spins opposed in 2/3 of the Ru–Ru pairs at 7.24 Å, all at 7.26 Å and half at 7.28 Å", "energy_meV_per_magnetic_atom": -1.1}, {"order": "spins opposed in all of the Ru–Ru pairs at 7.24 Å, none at 7.26 Å and none at 7.28 Å", "energy_meV_per_magnetic_atom": 0.0}, {"order": "parallel spins", "energy_meV_per_magnetic_atom": 0}]}, "ground_state": {"method": "r²SCAN", "program": "dft", "energy_above_hull_meV_per_atom": 54}, "notes_on_the_results": {"notes": ["By their coarse meshes of k-points, the list's energies can be several meV off.", "The runs in the list of orders had another structure, spin state or filling of the orbitals than the ground state, so their energies don't measure the coupling of its spins.", "The crystal's relaxation began in space group R-3m with 18 atoms in the primitive cell, and didn't keep that symmetry.", "Spins are opposed in 1/3 of the Ru–Ru pairs at 7.24 Å and in none at 7.26 Å. The spins form alternating (001) layers, 5.9 Å apart. With its spins parallel, the net moment is 2.00 μB per formula unit, which counts the spin outside the spheres too.", "This is the lowest state found from 13 collinear starts. The list's distances and energies, per Ru, are from rougher runs with fewer k-points, on one structure close to the final one. With the two compared states relaxed and with the full k-points, this state lies 1.7 meV per Ru below parallel spins. The list leaves out further states, from +2.8 up.", "The starting structure's symmetry leaves electrons in a partly filled degenerate level, so strains that split it were tried too, and led to this state.", "Parallel spins gain 25 meV per Ru on leaving the crystal's symmetry, under which the electrons share a degenerate level's orbitals equally. That comes from filling some of those orbitals rather than others, together with the distortion, and mostly from the filling if the atoms hardly move. The comparison of the orders allows for it.", "The ground state's band edges weren't searched for again with spin–orbit coupling, so its gap with that may be too wide.", "Without a U, the gap in r²SCAN of a compound with moments on an open d shell can be several times too narrow."]}}